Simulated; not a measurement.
{"formula": "HfP2S6", "space_group": "Fdd2", "property": "point defect", "of": {"defect": "interstitial H"}, "method": {"name": "r²SCAN+rVV10 supercell at one k-point, searched from several starting structures in PBEsol, corrected for its size, and set against HSE06's band edges", "program": "VASP 6.6.1, with our DFT code for the band edges and the permittivity, and pydefect 0.10.1 for the correction", "known_error": "This sort of defect wasn't checked systematically, but donors' levels deeper than 0.1 eV were 0.4 eV from measured ones on average, and anion vacancies' 0.6 eV; formation energies were 0.5 eV off for Schottky and Frenkel pairs, nearly all in halides, and a like calculation of neutral oxygen vacancies was 0.8 eV off."}, "notes": ["Charges from +1 to −1 were calculated, in a supercell of 54 atoms whose images lie 11.4 Å apart. There, at one mean-value k-point, away from Γ, VASP relaxed 13 defect structures with PBEsol, and then, with r²SCAN+rVV10, the best at each charge that the defect held. A relaxation stops, often at its first step in the second functional, once it is predicted to gain under 4 meV more in the first or 8 meV in the second, and that gain is counted. One that runs out of steps may have up to 50 meV left. The size correction (after Kumagai and Oba) uses a static permittivity of 5.4 to 10.0 by axis.", "Only its likeliest places were calculated, so a lower one may have been missed. Only the nearest neighbours are listed, so longer bonds may be left out.", "The remaining notes are on the crystal's structure and ground state.", "The gap in r²SCAN+rVV10 is typically 20 to 30% too narrow, by our tests."], "caution": "Some of these results are doubtful; see the notes after them.", "values": {"stable_charges": null, "transition_levels": null, "formation_energy_with_fermi_level_at_valence_band_top_eV": null, "formation_energy_with_fermi_level_in_mid_gap_eV": null}, "structure": {"cell": {"a": 7.678, "b": 11.352, "c": 21.563}, "sites": [["Hf", "8a", 0, 0, 0], ["P", "16b", 0.1121, 0.0615, 0.1615], ["S", "16b", 0.0137, 0.2226, 0.9858], ["S", "16b", 0.0091, 0.2254, 0.1694], ["S", "16b", 0.012, 0.2726, 0.331]], "relaxed_in": "r²SCAN+rVV10", "starting_structure": "a calculated one from the Materials Project"}, "ground_state": {"method": "r²SCAN+rVV10", "program": "our DFT code", "energy_above_hull_meV_per_atom": 0, "magnetic_order": "none"}, "notes_on_the_results": {"notes": ["The band edges are HSE06's, by our DFT code, 3.2 eV apart. Aligned by the mean electrostatic potential, HSE06's valence-band top lies 0.36 eV below r²SCAN+rVV10's, and its conduction-band bottom 0.28 eV above r²SCAN+rVV10's, whose gap is 2.60 eV with the supercell's settings. These values leave out spin–orbit coupling, which hardly changes the ground state's gap. Unless it is said below, a deep level stays put while those edges move, so its depth changes by that edge's shift.", "The defect's levels aren't settled, since at a charge of −1 the whole cell rearranged. Started from the same rearrangement, the perfect supercell gains nothing that matters in PBEsol, so the rearrangement is the defect's own, and reaches too far for this cell.", "The study goes on without counting those runs of the defect, so none of the numbers below is settled. As the Fermi level rises through the gap, the defect's charge goes from +1 to −1. (+1/−1) lies 1.92 eV above the valence-band top and 1.33 eV below the conduction-band bottom. It takes more than one electron at once (negative U), and there the charge 0 lies 0.30 eV higher with its electron self-trapped (and its self-interaction taken out). A missing state could only deepen the donor level.", "At a charge of +1, it has 1 S at 1.37 Å. At a charge of −1, it has 1 S at 1.36 Å, and one S atom has moved 0.9 Å towards it.", "Formation energy, not settled: 1.33 eV with the Fermi level in mid-gap (−0.29 eV at the valence-band top and 0.30 eV at the conduction-band bottom), under the conditions of growth that favour the defect most, with a chemical potential, counted from the element at 0 K, of −0.71 eV for H, in equilibrium with H₂ gas at 1000 K and 1 bar. Steam and other gaseous compounds are counted only as solids at 0 K, so in a crystal that hydrogen reduces easily the true energy is higher. Where the energy is below zero, the defect would form until it had moved the Fermi level. From H₂ gas at 1000 K and 1 bar, whatever else that would form, H⁺ costs −0.29 eV with the Fermi level at the valence-band top.", "At a charge of 0 the defect can capture a hole from the valence-band top, which frees 2.22 eV. Its luminescence isn't settled, since its levels aren't, so these numbers are only for information. The atoms then move, by 5.5 amu^½ Å in mass-weighted distance, and give 1.05 eV to phonons, so the emission peaks at 1.17 eV. Of that relaxation, 0.12 eV is the correction for the cell's size, mostly for the ions' polarisation beyond it. The motion and its forces are only those within the cell. By the forces that set off that motion, the phonons' mean energy is 27 meV, and so the Huang–Rhys factor is 39. That makes the band 0.40 eV wide at half its height in the cold, and 0.57 eV at 300 K. The two states' parabolas cross 0.33 eV up, which is the classical barrier to capture without light. Any error in HSE06's gap passes into these energies. This capture is at the level (+1/0), 2.22 eV above the valence-band top and 1.02 eV below the conduction-band bottom. That isn't among the levels above, since the state at a charge of 0 misses being stable by 0.30 eV where it comes nearest. In that state the electron traps itself. 27% of its orbital is on one P, with 44% in all on three S nearby. The P's 3 bonds to S, of 1.99 to 2.17 Å, lengthen by between 0.04 and 0.45 Å, its bond to P, of 2.22 Å, shortens by 0.02 Å, and its bond to Hf, of 3.06 Å, shortens by 0.07 Å.", "At a charge of −1 at least one starting structure didn't settle, or rearranged the whole cell, and is left out.", "These further numbers aren't settled. Another state at a charge of −1 isn't counted, since the whole cell rearranged. If it is counted, then by r²SCAN+rVV10's own states, at +1, 0 and −1, without the trapped one, (+1/−1) lies 1.40 eV below the conduction-band bottom.", "Another form of this crystal is 4 meV per atom lower, so this one may be unstable to a distortion that this supercell can't hold."]}, "run_times": {"this_property": ["Our DFT code, r²SCAN single point, 2 runs (18 atoms): 12 s (24 k-points) and 31 s (96 k-points) on 4 vCPUs (AMD EPYC).", "Our DFT code, r²SCAN single point with band energies, 2 runs (18 atoms, 24 k-points): 13 s (bands at 31 k-points) and 16 s (bands at 54 k-points) on 16 vCPUs (AMD EPYC).", "Our DFT code, r²SCAN single point with band energies, 2 runs (18 atoms): 20 s (24 k-points, bands at 10 k-points) and 27 s (63 k-points, bands at 4 k-points) on 4 vCPUs (AMD EPYC).", "Our DFT code, HSE06 single point with band energies (18 atoms, 24 k-points, bands at 4 k-points): 3.0 min on 16 vCPUs (AMD EPYC).", "Our DFT code, r²SCAN DFPT Γ-point phonons, permittivity and Born charges with their ground state (18 atoms, 32 k-points, further k-points of its own for the field's response): 75 s on 16 vCPUs (AMD EPYC).", "pydefect, finite-size charge corrections, 33 runs: 3 to 5 s each on 4 vCPUs (AMD EPYC), summing to 2.0 min.", "Its runs, timed or not, include those on the perfect crystal, and any on an element, but not those behind its hull of competing phases."]}}